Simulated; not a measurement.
{"formula": "WMo", "space_group": "Pm-3m", "property": "shifts of the vibrations at Γ with pressure", "method": {"name": "harmonic modes at Γ, from force constants by perturbation theory in r²SCAN, in cells with 2% less and more volume, with the shape and atoms relaxed", "program": "The DFT code, with our own scripts for the modes and their slopes", "known_error": "In our only test on a metal, Sb, the slope was nearly twice the measured one, while in 14 insulators without moments, half of 62 measured slopes, all under 10 cm⁻¹ per GPa, were met within 0.4."}, "notes": ["A Grüneisen parameter is −d ln ν/d ln V, and a slope is that times the frequency over the bulk modulus, both at zero pressure and 0 K.", "In our tests on 20 non-magnetic metals in r²SCAN, 1.5 times the k-points along each axis changed the highest line's Grüneisen parameter by 3% or less in 18, and by 10 and 14% in the other two.", "In our tests, two codes' Grüneisen parameters differed by up to 0.15 for lines above 170 cm⁻¹, and mostly by up to 0.4 for those from 90 to 150, and none under 90 was compared.", "The k-points can move a metal's low modes far: in our tests a denser mesh raised one by half in one metal, and made a large imaginary one real in another.", "The values leave out spin–orbit coupling."], "caution": "Some of these results are doubtful; see the notes after them.", "values": {"highest_mode_slope_cm-1_per_GPa": 1.5, "highest_mode_gruneisen_parameter": 2.36, "least_gruneisen_parameter_of_modes_from_50_cm-1": 2.36, "modes": [{"frequency_cm-1": 190, "symmetry": "T1u", "allowed_in": "infrared", "gruneisen_parameter": 2.36, "slope_cm-1_per_GPa": 1.5, "kinetic_energy_and_motion": "Mo 66%, W 34%"}], "bulk_modulus_GPa": 299}, "structure": {"cell": {"a": 3.159}, "sites": [["W", "1a", 0, 0, 0], ["Mo", "1b", 0.5, 0.5, 0.5]], "relaxed_in": "r²SCAN", "starting_structure": "a calculated one from the Open Quantum Materials Database"}, "ground_state": {"method": "r²SCAN", "program": "dft", "energy_above_hull_meV_per_atom": 0, "magnetic_order": "none"}, "notes_on_the_results": {"notes": ["If it's really a metal, free electrons largely hide the infrared lines.", "A separate calculation of its harmonic spectrum, by frozen waves, found no imaginary mode at its own wavevectors."]}, "run_times": {"this_property": ["r²SCAN relaxation in a fixed cell, 3 runs (2 atoms, 6,912 k-points, 1 step): 10 s each on 4 vCPUs (Intel Xeon), summing to 30 s.", "r²SCAN DFPT Γ-point phonons with their ground state, 3 runs (2 atoms, 6,912 k-points): 17 to 20 s each on 16 vCPUs (AMD EPYC), summing to 55 s.", "Together these used 17 vCPU-minutes."]}}